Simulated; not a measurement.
{"formula": "C18H22NiO14", "space_group": "P-1", "property": "orbital make-up of the electronic states", "method": {"name": "r²SCAN+rVV10, with Löwdin's projections of the states", "program": "our DFT code", "known_error": "In our tests on 61 crystals, our DFT code and VASP agreed within 0.05 eV on a centre and 1 point on a share nine times in ten, but another choice of orbitals often changes a share by 10 to 60% of itself, and typically moves a centre by 0.1 eV, or by 0.3 for an early metal's d and 0.7 for a metal's p."}, "notes": ["Our DFT code projects the states on free atoms' orbitals, made orthogonal by Löwdin's method, and our own script averages over energy, so counts and shares are approximate.", "A shell's centre is the mean energy of the middle 80% of its filled states, over all its element's atoms, and its marks are the means around their 10% and 90% points. Its count includes its share of the bonds, so a formally empty shell has one too.", "What a shell has below the lowest energy that is counted, as in the 2s bands of N, O and F, is left out, so its count can be short.", "Energies are from the valence-band top, and states are counted down to −12 eV. A shell may have gaps between its marks, so its centre is a mean and needn't be a level. Weight in a distant band can pull a mark far out, and the centre too.", "The shares of the highest filled and the lowest empty state are means over any states that are degenerate with them. Those within 0.3 eV can differ, since a flatter band nearby can outweigh that state.", "The rest of the states lies in shells that aren't named, such as most elements' outer s, or in no orbital, as between the atoms. Most metals' empty p shells aren't projected on, so their neighbours' counts and shares take in part of that weight.", "The remaining notes are on the crystal's structure and ground state.", "Without a U, the gap in r²SCAN+rVV10 of a compound with moments on an open d shell can be several times too narrow.", "r²SCAN+rVV10 can choose the wrong magnetic order, or give one to a crystal that really has none."], "structure": {"cell": {"a": 4.856, "b": 5.507, "c": 18.181, "alpha": 98.91, "beta": 94.1, "gamma": 95.91}, "sites": [["Ni", "1a", 0, 0, 0], ["H", "2i", 0.0153, 0.6628, 0.7692], ["H", "2i", 0.1553, 0.6643, 0.8999], ["H", "2i", 0.1987, 0.6308, 0.5149], ["H", "2i", 0.2227, 0.352, 0.9545], ["H", "2i", 0.2729, 0.7781, 0.2499], ["H", "2i", 0.3736, 0.9018, 0.8999], ["H", "2i", 0.3667, 0.2997, 0.6835], ["H", "2i", 0.3643, 0.4056, 0.3343], ["H", "2i", 0.3744, 0.1236, 0.4275], ["H", "2i", 0.4486, 0.2863, 0.015], ["H", "2i", 0.4815, 0.606, 0.189], ["C", "2i", -0.0078, 0.2137, 0.2718], ["C", "2i", -0.0055, 0.7262, 0.432], ["C", "2i", 0.0016, 0.8972, 0.3767], ["C", "2i", 0.1754, 0.784, 0.1342], ["C", "2i", 0.2102, 0.1444, 0.6813], ["C", "2i", 0.2143, -0.0135, 0.7339], ["C", "2i", 0.2027, 0.2516, 0.3296], ["C", "2i", 0.2108, 0.0941, 0.3823], ["C", "2i", 0.3839, 0.7781, 0.1996], ["O", "2i", 0.0471, 0.3577, 0.8702], ["O", "2i", 0.2023, 0.4353, 0.5689], ["O", "2i", 0.2129, 0.7603, 0.4807], ["O", "2i", 0.2572, 0.8125, 0.931], ["O", "2i", 0.2402, 0.9291, 0.0894], ["O", "2i", 0.256, 0.3193, 0.0062], ["O", "2i", 0.4124, 0.0133, 0.7923]], "relaxed_in": "r²SCAN+rVV10", "starting_structure": "a measured one from the Crystallography Open Database"}, "values": {"filled_shells": {"Ni 3d": {"electrons_per_atom": 8.2, "centre_eV": -1.01, "lower_mark_eV": -4.2, "upper_mark_eV": -0.1}, "H 1s": {"electrons_per_atom": 0.5, "centre_eV": -6.44, "lower_mark_eV": -9.7, "upper_mark_eV": -3.1}, "C 2p": {"electrons_per_atom": 2.6, "centre_eV": -5.14, "lower_mark_eV": -9.4, "upper_mark_eV": -1.1}, "O 2p": {"electrons_per_atom": 4.7, "centre_eV": -4.37, "lower_mark_eV": -8.5, "upper_mark_eV": -1.4}}, "shares_within_0.3_eV_of_the_valence_band_top_percent": {"Ni 3d": 48, "C 2p": 28, "O 2p": 22, "H 1s": 1, "the rest": 1}, "shares_within_0.3_eV_of_the_conduction_band_bottom_percent": {"C 2p": 77, "O 2p": 17, "the rest": 5}, "shares_of_the_highest_filled_state_percent": {"Ni 3d": 51, "O 2p": 41, "C 2p": 5, "H 1s": 1, "the rest": 3}, "shares_of_the_lowest_empty_state_percent": {"C 2p": 75, "O 2p": 18, "the rest": 6}}, "ground_state": {"method": "r²SCAN+rVV10", "program": "our DFT code", "energy_above_hull_meV_per_atom": 154, "magnetic_order": "antiferromagnetic"}, "notes_on_the_results": {"notes": ["The remaining notes are on the crystal's structure and ground state.", "Its volume ends 7% smaller than in the measured structure from which it began. The calculation leaves out thermal and zero-point expansion."]}, "run_times": {"this_property": ["Our DFT code, r²SCAN+rVV10 single point with density of states (110 atoms, 45 k-points, 240-point k-mesh for the density of states, spin-polarised): 11 min on 16 vCPUs (Intel Xeon)."]}}